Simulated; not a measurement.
{"step": "SiClOCH3* → CH3O* + SiCl*", "face": "ZrSi₂(021)", "about": "Part of a network of reactions for the thermal atomic layer deposition of ZrSi2 on itself. The slab was cut from the crystal at rev-vdW-DF2's lattice (a = 3.698, b = 14.789, c = 3.674 Å), and is 8.9 Å thick, with its lowest 56% of atoms held and Si outermost. In rev-vdW-DF2 it had the lowest surface energy, by only 2.8%, of 36 endings of 9 low-index faces that aren't polar, each in its smallest cell, at chemical potentials midway between those of the film's equilibria with its two neighbouring solids. In rev-vdW-DF2's tests of this slab with Cl, CO and an adatom, a finer k-mesh than the energies' moved an energy of adsorption by up to 0.02 eV (1.3%), a wider cell (where the site was the same) by 0.03 eV (2.3%), and more held layers by 0.10 eV (7.1%), where the percentages are of those energies' mean size. By rev-vdW-DF2's static energies this ending would take up more Si even at the film's Si-poor limit, so a lone fragment here binds to a face that would probably be partly covered.", "method": "Plane-wave PAW DFT in our DFT code. rev-vdW-DF2 made the structures and vibrations, from starts that learned potentials proposed, and r²SCAN+rVV10, optB88-vdW and RPBE are single points on those structures. optB88-vdW is close kin to rev-vdW-DF2, so their agreement shows little, and RPBE has no dispersion, so it binds large fragments too weakly. A star marks what is adsorbed. Each fragment is alone in its cell on a clean face, where a film that grows is crowded and rough. Energies are electronic, with no zero-point energy unless they say so. The slab is Zr18Si36, with its lowest 30 atoms held, in a cell of 0.92 nm² by 25 Å, with a dipole correction. Its k-mesh is 2×2 shifted for structures and 3×3 for energies, which are extrapolated from a Gaussian smearing of 0.2 eV. Each energy had a search for lower electronic states. rev-vdW-DF2's also tested for a magnet, and the other methods have spin only where it found one. Wavenumbers are with the slab held still, so by the reduced mass the stretch of a bond to one of its atoms is too low, by up to about half where that atom is much the lighter. Reactants and products are each at their lowest found, and apart, from runs that aren't among those timed here. Atoms count as bonded within 1.22 times the sum of their covalent radii plus 0.1 Å, and hollows of different stacking aren't told apart.", "search": "The learned potential PET-MAD began 18 scans and 40 guesses with the bonds half made, and refined the lowest, which it also tried at 24 other places. Another learned potential climbed from 32 copies of the lowest tops. DFT tried 3 of the lowest paths, and a lower one may exist. Moves between sites and conformers are taken to be faster than the step. One calculator jumped between all these structures, which is the likely cause of any warning on its trajectory's energy.", "known_errors": ["Against 15 barriers of small molecules on Ru, Rh, Ir and NiAl, derived from measurements (three are those of functionals that match molecular beams, one of them RPBE), the mean absolute error was 0.41 eV (46% of the mean size) in rev-vdW-DF2, 0.50 (55%) in r²SCAN+rVV10, 0.35 (39%) in optB88-vdW and 0.16 (18%) in RPBE. On average rev-vdW-DF2 put the 7 from the gas 0.56 eV (77%) too low, the 5 splittings on the surface 0.29 eV (31%) too low and the 3 recombinations 0.28 eV (22%) too high. In rev-vdW-DF2, 29 differences between them of over 0.2 eV (0.87 on average) were 58% off, and 86% had the right sign. So rev-vdW-DF2 missed our pass mark (0.2 eV and 25%, with differences under 50% off and 85% right in sign). RPBE met it. Trends between faces are barely tested. No measured case had a halogen, a precursor or a large ligand, or was on Mo or a silicide.", "A random 162 steps were searched again on PET-MAD alone, about three times as hard and from another seed. In rev-vdW-DF2 its top was over 0.1 eV lower (about 14% of a typical barrier) in 24, and that much higher in 11. Only 10 of the lower ones were converged saddles that lead to the products, and those were at most 0.5 eV lower.", "As a test of the program alone, VASP made r²SCAN+rVV10 single points on the same structures for 1099 steps of smaller fragments without spin. Its barriers differed from our DFT code's by a mean 0.004 eV (0.6% of their mean size), and by at most 0.03."], "outcome": "The top is a saddle that was converged on DFT's forces, with a negative curvature along its mode. DFT relaxations from its two sides gave the structures before and after it. Those could stop at 0.05 eV/Å, so either may be a shelf and no true minimum.", "top_above_the_reactants_eV": {"rev-vdW-DF2": 0.54, "r²SCAN+rVV10": 0.76, "optB88-vdW": 0.57, "RPBE": 0.87, "range": "0.33 eV, 48% of their mean size (0.22 eV without RPBE)"}, "reaction_energy_eV": {"rev-vdW-DF2": -0.76, "r²SCAN+rVV10": -0.75, "optB88-vdW": -0.67, "RPBE": -0.63, "range": "0.13 eV, 19% of their mean size (0.09 eV without RPBE)", "signs": "agree"}, "rates": {"about": "By transition-state theory, at kT/h over the highest in free energy of the top and the two sides, with no tunnelling, diffusion or count of equivalent paths. Where two fragments meet, a constant is per site, and is to be multiplied by both coverages. The adsorbate's atoms vibrate harmonically on a rigid slab, with imaginary modes and those under 50 cm⁻¹ raised to that, which understates the entropy of what is loosely bound.", "°C": [200, 300, 400], "forward": {"rev-vdW-DF2_zero_point_change_to_the_top_eV": -0.02, "rev-vdW-DF2_prefactor_over_the_top_at_300_°C_per_s": "6.0e+11", "log10_rate_constant_per_s": {"rev-vdW-DF2": [6.2, 7.2, 7.9], "r²SCAN+rVV10": [3.8, 5.2, 6.2], "optB88-vdW": [5.8, 6.9, 7.6], "RPBE": [2.7, 4.3, 5.4], "range": [3.5, 2.9, 2.5], "range_without_RPBE": [2.4, 2.0, 1.7]}}, "backward": {"rev-vdW-DF2_zero_point_change_to_the_top_eV": -0.01, "rev-vdW-DF2_prefactor_over_the_top_at_300_°C_per_s": "1.5e+12", "log10_rate_constant_per_s": {"rev-vdW-DF2": [-1.6, 0.8, 2.5], "r²SCAN+rVV10": [-3.8, -1.0, 0.9], "optB88-vdW": [-1.0, 1.3, 2.9], "RPBE": [-3.7, -0.9, 1.0], "range": [2.8, 2.3, 2.0], "range_without_RPBE": [2.8, 2.3, 2.0]}}}, "in_rev-vdW-DF2": {"apart": {"SiClOCH3*": "Si to 2 Si and 1 Zr", "CH3O*": "O to 1 Si and 1 Zr", "SiCl*": "Si to 3 Si and 2 Zr"}, "along_the_path": {"before": {"eV_against_the_top_on_the_structures_mesh": -0.13, "parting_O5–Si6_Å": 1.88, "bonded": "O to 1 Si and 1 Zr; Si to 1 Si and 2 Zr"}, "top": {"eV_against_the_top_on_the_structures_mesh": 0.0, "parting_O5–Si6_Å": 2.56, "bonded": "O to 1 Si and 1 Zr; Si to 1 Si and 1 Zr"}, "after": {"eV_against_the_top_on_the_structures_mesh": -0.09, "parting_O5–Si6_Å": 3.48, "bonded": "O to 1 Si and 1 Zr; Si to 1 Si and 1 Zr"}}, "at_the_top": {"bonds_to_the_slab_Å": {"O5–Si(s)": [1.79], "O5–Zr(s)": [2.36], "Si6–Si(s)": [2.32], "Si6–Zr(s)": [2.62]}, "own_bonds_Å": {"C1–H2": 1.1, "C1–H3": 1.1, "C1–H4": 1.1, "C1–O5": 1.46, "Si6–Cl7": 2.08}, "bader_charge_e": -0.93, "bader_charges_e": {"C1": 0.42, "H2": 0.04, "H3": 0.04, "H4": 0.04, "O5": -1.34, "Si6": 0.6, "Cl7": -0.72}, "work_function_eV": {"clean": 4.95, "with_it": 4.47}, "d_band_centre_of_the_bonded_atoms_when_clean_eV": 1.31, "largest_move_of_a_slab_atom_Å": 0.27, "wavenumbers_cm-1": "59i 54 66 120 129 162 168 220 247 288 416 528 940 1127 1144 1412 1425 1429 2929 3014 3045", "structure_Å": "C1 0.00 0.00 1.90; H2 0.90 -0.28 2.47; H3 -0.63 0.68 2.48; H4 -0.57 -0.89 1.61; O5 0.41 0.71 0.70; Si6 1.57 2.99 0.89; Cl7 1.64 2.72 2.96; Zr(s) -0.96 1.51 -1.05; Si(s) 1.33 -0.08 -0.62; Zr(s) 1.07 4.57 -1.13; Si(s) 3.46 2.99 -0.46"}}, "run_times": ["a search for a fragment's poses with the learned potential PET-MAD (61 atoms): 316 s on 16 vCPUs (AMD EPYC).", "a search for a step's saddles with the learned potential PET-MAD (61 atoms): 369 s on 16 vCPUs (AMD EPYC).", "rev-vdW-DF2 search for a saddle and its ends in our DFT code, with the learned potential PET-MAD choosing the steps (61 atoms): 570 s on 16 vCPUs (Intel Xeon).", "rev-vdW-DF2 relaxation of a slab in our DFT code (54 atoms): 18 s on 16 vCPUs (AMD EPYC).", "rev-vdW-DF2 single point on a slab in our DFT code, with a search for lower electronic states, 3 runs (54 to 61 atoms): 11 to 99 s each on 16 vCPUs (AMD EPYC).", "r²SCAN+rVV10 single point on a slab in our DFT code, with a search for lower electronic states, 2 runs (54 to 61 atoms): 105 to 233 s each on 16 vCPUs (Intel Xeon).", "optB88-vdW single point on a slab in our DFT code, with a search for lower electronic states, 2 runs (54 to 61 atoms): 41 to 50 s each on 16 vCPUs (AMD EPYC, Intel Xeon).", "RPBE single point on a slab in our DFT code, with a search for lower electronic states, 2 runs (54 to 61 atoms): 16 to 21 s each on 16 vCPUs (AMD EPYC).", "searches for saddles and their ends with a learned potential, and not DFT (61 atoms): 20 s on one shared H100.", "rev-vdW-DF2 force constants of an adsorbate by finite differences in our DFT code, 2 runs (61 atoms): 116 to 259 s each on 16 vCPUs (AMD EPYC, Intel Xeon)."]}